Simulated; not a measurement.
{"formula": "Ca3Pb(CO3)4", "space_group": "R32", "property": "Bader charges", "method": {"name": "r²SCAN, with Bader's analysis of the density", "program": "our DFT code", "known_error": "In our tests on over 100 crystals, our DFT code's and VASP's mean charges of an element differed by 0.01 e in the median, and by about 0.3 e at most, in perchlorates, where our DFT code's match a calculation with all the electrons."}, "notes": ["A Bader charge is not an oxidation state: in a salt it's usually smaller, and in an alloy it also counts how the atoms share the space.", "Our own script averages the atoms' charges, and gives any maximum of the density on a bond between two like atoms of a non-metal or metalloid to those atoms.", "The values leave out spin–orbit coupling.", "The remaining notes are on the crystal's structure and ground state.", "The gap in r²SCAN is typically 20 to 30% too narrow, by our tests.", "With spin–orbit coupling a gap in r²SCAN is usually too narrow, so it needn't be nearer the real one than the gap without."], "values": {"mean_charges_e": {"Ca": 1.67, "Pb": 1.53, "C": 2.37, "O": -1.34}, "mean_basin_volumes_Å3": {"Ca": 12.1, "Pb": 22.1, "C": 3.3, "O": 15.9}}, "structure": {"cell": {"a": 10.192, "c": 8.735}, "sites": [["Ca", "9d", 0.5339, 0, 0], ["Pb", "3a", 0, 0, 0], ["C", "3b", 0, 0, 0.5], ["C", "9e", 0.4658, 0, 0.5], ["O", "9e", 0.5919, 0, 0.5], ["O", "9e", 0.8738, 0, 0.5], ["O", "18f", 0.0067, 0.2074, 0.824]], "relaxed_in": "r²SCAN", "starting_structure": "a calculated one from the Alexandria database"}, "ground_state": {"method": "r²SCAN", "program": "our DFT code", "energy_above_hull_meV_per_atom": 12, "magnetic_order": "none"}, "run_times": {"this_property": ["Our DFT code, r²SCAN single point with Bader charges (20 atoms, 160 k-points): 54 s on 4 vCPUs (Intel Xeon)."]}}